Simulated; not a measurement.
{"formula": "NbFe2Ir", "space_group": "P4/mmm", "property": "relaxed structure and formation energy", "method": {"name": "r²SCAN", "program": "dft", "known_error": "On magnetic metals in our tests, it missed measured formation enthalpies by 0.08 eV per atom and volumes by 2% on average. Its competing phases and elements may have used any of our builds. Put on one zero, their energies agreed within 0.13 meV per atom in nine of ten, but about one magnetic run in fifty ended in another state."}, "notes": ["A learned potential took the relaxation's first steps, and DFT finished it. No distortion of lower symmetry was looked for, except any that an order of spins or orbitals brings, so the crystal may be unstable against one.", "The values with spin–orbit coupling rest on a further run, with no atom moved and the spins started along c. All the others leave it out.", "The hull is built from a list of measured and predicted phases of these elements, in the same method. Most of those were relaxed by a learned potential and then loosely by DFT, which in a few left the potential's cell as it was.", "In our tests the cohesive energies of 22 transition metals missed by 0.4 eV per atom on average, and a compound carries its elements' errors in proportion.", "The states at the Fermi level are averaged over about 0.1 eV.", "The formation energy is relative to bcc Nb, ferromagnetic bcc Fe and fcc Ir.", "Our list of phases has no other structure of this formula, so none was compared.", "r²SCAN puts the magnetic metals Cr, Fe and Co too low in energy beside many of their compounds, so one that has been made can seem unstable, most of all where that element is among its competing phases. In our tests, the formation energies of CoSb, Co₂P, Zr₂Co, HfCo₂, FeGe, FeSi and Cr₃Si lay about 0.1 to 0.2 eV per atom above measured ones, but those of Pt's alloys with Cr or Fe (CrPt₃, FePt, FePt₃ and Fe₃Pt) lay about as far below.", "r²SCAN can give a metal moments that are too large, or that the real one lacks, and can choose the wrong order."], "values": {"formation_energy_eV_per_atom": -0.175, "energy_above_hull_meV_per_atom": 121, "cohesive_energy_eV_per_atom": 5.9, "band_gap_eV": 0.0, "states_at_fermi_level_per_eV_per_atom": 0.64, "unenhanced_sommerfeld_coefficient_mJ_per_K2_per_mol_of_atoms": 1.52, "density_g_per_cm3": 12.0, "volume_Å3_per_atom": 13.72, "magnetic_order": "antiferromagnetic", "kind_of_order_is_decided_in_this_method": true, "net_moment_μB_per_formula_unit": 0.0, "formation_energy_with_spin_orbit_eV_per_atom": -0.177, "band_gap_with_spin_orbit_eV": 0.0, "states_at_fermi_level_with_spin_orbit_per_eV_per_atom": 0.65, "dimensions_of_bonding": 3, "is_polar": false, "nearest_neighbours_Å": {"Fe–Ir": 2.66, "Nb–Fe": 2.66}, "neighbours": {"Nb": "8 Fe at 2.66 Å and 4 Ir at 2.74 Å [cuboctahedron]", "Fe": "4 Nb at 2.66 Å, 4 Ir at 2.66 Å and 4 Fe at 2.74 Å [cuboctahedron]", "Ir": "8 Fe at 2.66 Å and 4 Nb at 2.74 Å [cuboctahedron]"}, "shortest_distances_of_other_pairs_Å": {"Nb–Nb": 3.66, "Ir–Ir": 3.66}, "lowest_mixture_of_other_formulas": [{"formula": "NbIr", "space_group": "Cmcm", "share_of_atoms": 0.5, "formation_energy_eV_per_atom": -0.59}, {"formula": "Fe", "share_of_atoms": 0.5}], "energy_above_that_mixture_meV_per_atom": 121}, "structure": {"cell": {"a": 3.871, "c": 3.663}, "sites": [["Nb", "1a", 0, 0, 0], ["Fe", "2e", 0, 0.5, 0.5], ["Ir", "1c", 0.5, 0.5, 0]], "relaxed_in": "r²SCAN", "before_relaxation": {"source": "a calculated one from the Alexandria database", "space_group": "P4/mmm", "cell": {"a": 3.816, "c": 3.793}, "sites": [["Nb", "1a", 0, 0, 0], ["Fe", "2e", 0, 0.5, 0.5], ["Ir", "1c", 0.5, 0.5, 0]]}}, "run_times": {"relaxation_and_ground_state": ["The learned potential PET-OMat, first guess at the structure, which DFT may not use (4 atoms): 8 s on 4 vCPUs (AMD EPYC).", "r²SCAN single point, 5 runs (4 atoms, spin-polarised): from 8 s (150 k-points) to 20 s (800 k-points, light settings) on 4 vCPUs, summing to 83 s.", "r²SCAN relaxation (4 atoms, 686 k-points, spin-polarised, 5 steps): 18 s on 4 vCPUs (Intel Xeon).", "r²SCAN relaxation, 3 runs (4 atoms, spin-polarised): from 5 s (686 k-points, 7 steps) to 21 s (3,744 k-points, 6 steps) on 16 vCPUs (AMD EPYC), summing to 40 s.", "r²SCAN single point, 17 runs (light settings): from 4 s (4 atoms, 768 k-points) to 30 s (16 atoms, 192 k-points, spin-polarised) on 4 vCPUs, summing to 4.3 min.", "r²SCAN single point (16 atoms, 256 k-points, spin-polarised, light settings): 11 s on 16 vCPUs (AMD EPYC).", "r²SCAN single point with band energies (4 atoms, 3,744 k-points, bands at 618 k-points, spin-polarised): 16 s on 16 vCPUs (AMD EPYC).", "r²SCAN single point with density of states (4 atoms, 2,662 k-points, spin-polarised): 13 s on 16 vCPUs (AMD EPYC).", "r²SCAN+SOC single point with density of states (4 atoms, 2,662 k-points): 32 s on 16 vCPUs (AMD EPYC).", "Together these used 54 vCPU-minutes."]}}